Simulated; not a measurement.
{"series": "CCO* → C2* + O*, on the clean faces of conductors", "what_changes": "the face", "about": "These values are gathered from the members' own records, and the series may have further members that aren't given here. A pair of members is compared in the methods that have both. The methods disagree on it if two put it in opposite orders, each by more than any stated margin, and it's otherwise too close to tell if one is within that margin. Signs are counted likewise. A percentage is null where the mean size is within the margin. Agreement between methods doesn't show that they're right.", "quantities": [{"quantity": "the reaction's energy, in eV", "methods_and_checks": ["Plane-wave PAW DFT. rev-vdW-DF2 made the structures and vibrations, from starts that learned potentials proposed, and r²SCAN+rVV10, optB88-vdW and RPBE are single points on those structures. optB88-vdW is close kin to rev-vdW-DF2, so their agreement shows little, and RPBE has no dispersion, so it binds large fragments too weakly. A star marks what is adsorbed. Each fragment is alone in its cell on a clean face, where a film that grows is crowded and rough. Energies are electronic, with no zero-point energy unless they say so. Against 9 binding energies of H, O and small molecules on Ru, Rh and Ir, derived from measurements, the mean absolute error was 0.33 eV (29% of the mean size) in rev-vdW-DF2, 0.49 (43%) in r²SCAN+rVV10, 0.33 (29%) in optB88-vdW and 0.29 (25%) in RPBE. In rev-vdW-DF2, all of them were too strong. RPBE's error is mostly that of NH₃ and two alkanes, which it binds too weakly or not at all. In rev-vdW-DF2, 7 differences between them of over 0.2 eV (0.61 on average) were 25% off, and 100% had the right sign. So rev-vdW-DF2 missed our pass mark (0.2 eV and 25%, with differences under 50% off and 85% right in sign). Trends between faces are barely tested. No measured case had a halogen, a precursor or a large ligand, or was on Mo or a compound. No measured case had B, Si, P, a bare cluster or a C–C scission, and the error in an energy of formation grows with each atom."], "members": [{"member": "Co(0001)", "rev-vdW-DF2": 0.07, "r²SCAN+rVV10": -0.1, "optB88-vdW": 0.12, "RPBE": 0.59}, {"member": "Cu(111)", "rev-vdW-DF2": 1.55, "r²SCAN+rVV10": 1.17, "optB88-vdW": 1.55, "RPBE": 2.01}, {"member": "Ir(100)", "rev-vdW-DF2": 0.97, "r²SCAN+rVV10": 0.92, "optB88-vdW": 0.93, "RPBE": 1.27}, {"member": "Ir(111)", "rev-vdW-DF2": 1.43, "r²SCAN+rVV10": 1.26, "optB88-vdW": 1.54, "RPBE": 1.83}, {"member": "Ir(211)", "rev-vdW-DF2": -0.37, "r²SCAN+rVV10": -0.51, "optB88-vdW": -0.33, "RPBE": -0.2}, {"member": "Mo(110)", "rev-vdW-DF2": -2.17, "r²SCAN+rVV10": -2.36, "optB88-vdW": -2.22, "RPBE": -1.98}, {"member": "Mo(111)", "rev-vdW-DF2": -1.1, "r²SCAN+rVV10": -1.18, "optB88-vdW": -1.12, "RPBE": -0.87}, {"member": "Mo(321)", "rev-vdW-DF2": -1.62, "r²SCAN+rVV10": -1.78, "optB88-vdW": -1.64, "RPBE": -1.56}, {"member": "Ni(111)", "rev-vdW-DF2": 0.54, "r²SCAN+rVV10": 0.28, "optB88-vdW": 0.6, "RPBE": 1.0}, {"member": "Pt(111)", "rev-vdW-DF2": 2.33, "r²SCAN+rVV10": 2.06, "optB88-vdW": 2.45, "RPBE": 2.81}, {"member": "Rh(100)", "rev-vdW-DF2": 1.03, "r²SCAN+rVV10": 0.8, "optB88-vdW": 1.02, "RPBE": 1.4}, {"member": "Rh(111)", "rev-vdW-DF2": 0.94, "r²SCAN+rVV10": 0.73, "optB88-vdW": 1.03, "RPBE": 1.34}, {"member": "Rh(211)", "rev-vdW-DF2": 0.06, "r²SCAN+rVV10": -0.02, "optB88-vdW": 0.08, "RPBE": 0.25}, {"member": "Ru(0001)", "rev-vdW-DF2": -0.15, "r²SCAN+rVV10": -0.38, "optB88-vdW": -0.06, "RPBE": 0.3}, {"member": "Ru(10-11)", "rev-vdW-DF2": -0.18, "r²SCAN+rVV10": -0.36, "optB88-vdW": -0.07, "RPBE": 0.18}, {"member": "Ru(10-15)", "rev-vdW-DF2": -0.94, "r²SCAN+rVV10": -1.05, "optB88-vdW": -0.93, "RPBE": -0.85}, {"member": "W(110)", "rev-vdW-DF2": -2.29, "r²SCAN+rVV10": -2.57, "optB88-vdW": -2.31, "RPBE": -2.12}, {"member": "η₂-CuAl(001)", "rev-vdW-DF2": -0.35, "r²SCAN+rVV10": -0.41, "optB88-vdW": -0.48, "RPBE": -0.19}], "agreement": {"margin": 0.05, "all methods but RPBE": {"on_each_member's_sign": {"agree": 16, "disagree": 1, "too_close_to_tell": 1}, "on_each_pair's_order": {"agree": 144, "disagree": 4, "too_close_to_tell": 5}}, "all methods": {"on_each_member's_sign": {"agree": 14, "disagree": 3, "too_close_to_tell": 1}, "on_each_pair's_order": {"agree": 142, "disagree": 5, "too_close_to_tell": 6}}, "r²SCAN+rVV10 against rev-vdW-DF2": {"on_each_member's_sign": {"agree": 16, "disagree": 1, "too_close_to_tell": 1}, "on_each_pair's_order": {"agree": 145, "disagree": 2, "too_close_to_tell": 6}, "mean_difference": -0.181, "mean_absolute_difference_as_percent_of_the_mean_size": 18.0, "mean_absolute_difference_in_changes_between_members_as_percent_of_their_mean_size": 6.7}, "optB88-vdW against rev-vdW-DF2": {"on_each_member's_sign": {"agree": 18, "disagree": 0}, "on_each_pair's_order": {"agree": 147, "disagree": 0, "too_close_to_tell": 6}, "mean_difference": 0.0228, "mean_absolute_difference_as_percent_of_the_mean_size": 5.5, "mean_absolute_difference_in_changes_between_members_as_percent_of_their_mean_size": 5.1}, "RPBE against rev-vdW-DF2": {"on_each_member's_sign": {"agree": 16, "disagree": 2}, "on_each_pair's_order": {"agree": 147, "disagree": 0, "too_close_to_tell": 6}, "mean_difference": 0.303, "mean_absolute_difference_as_percent_of_the_mean_size": 30.2, "mean_absolute_difference_in_changes_between_members_as_percent_of_their_mean_size": 11.5}}}, {"quantity": "the barrier, as the rise from the reactants to the highest of them, the top and the products, in eV", "methods_and_checks": ["Plane-wave PAW DFT. rev-vdW-DF2 made the structures and vibrations, from starts that learned potentials proposed, and r²SCAN+rVV10, optB88-vdW and RPBE are single points on those structures. optB88-vdW is close kin to rev-vdW-DF2, so their agreement shows little, and RPBE has no dispersion, so it binds large fragments too weakly. A star marks what is adsorbed. Each fragment is alone in its cell on a clean face, where a film that grows is crowded and rough. Energies are electronic, with no zero-point energy unless they say so. Against 15 barriers of small molecules on Ru, Rh, Ir and NiAl, derived from measurements (three are those of functionals that match molecular beams, one of them RPBE), the mean absolute error was 0.41 eV (46% of the mean size) in rev-vdW-DF2, 0.50 (55%) in r²SCAN+rVV10, 0.35 (39%) in optB88-vdW and 0.16 (18%) in RPBE. On average rev-vdW-DF2 put the 7 from the gas 0.56 eV (77%) too low, the 5 splittings on the surface 0.29 eV (31%) too low and the 3 recombinations 0.28 eV (22%) too high. In rev-vdW-DF2, 29 differences between them of over 0.2 eV (0.87 on average) were 58% off, and 86% had the right sign. So rev-vdW-DF2 missed our pass mark (0.2 eV and 25%, with differences under 50% off and 85% right in sign). RPBE met it. Trends between faces are barely tested. No measured case had a halogen, a precursor or a large ligand, or was on Mo or a silicide. No measured case had B, Si, P, a bare cluster or a C–C scission, and the error in an energy of formation grows with each atom."], "members": [{"member": "Co(0001)", "rev-vdW-DF2": 1.89, "r²SCAN+rVV10": 1.99, "optB88-vdW": 1.98, "RPBE": 2.43}, {"member": "Cu(111)", "rev-vdW-DF2": 3.09, "r²SCAN+rVV10": 3.01, "optB88-vdW": 3.09, "RPBE": 3.5}, {"member": "Ir(100)", "rev-vdW-DF2": 2.5, "r²SCAN+rVV10": 2.55, "optB88-vdW": 2.52, "RPBE": 2.79}, {"member": "Ir(111)", "rev-vdW-DF2": 3.14, "r²SCAN+rVV10": 3.16, "optB88-vdW": 3.24, "RPBE": 3.51}, {"member": "Ir(211)", "rev-vdW-DF2": 1.68, "r²SCAN+rVV10": 1.73, "optB88-vdW": 1.7, "RPBE": 1.82}, {"member": "Mo(110)", "rev-vdW-DF2": 0.53, "r²SCAN+rVV10": 0.51, "optB88-vdW": 0.52, "RPBE": 0.72}, {"member": "Mo(111)", "rev-vdW-DF2": 0.66, "r²SCAN+rVV10": 0.64, "optB88-vdW": 0.63, "RPBE": 0.75}, {"member": "Mo(321)", "rev-vdW-DF2": 0.27, "r²SCAN+rVV10": 0.3, "optB88-vdW": 0.26, "RPBE": 0.29}, {"member": "Ni(111)", "rev-vdW-DF2": 2.3, "r²SCAN+rVV10": 2.19, "optB88-vdW": 2.36, "RPBE": 2.76}, {"member": "Pt(111)", "rev-vdW-DF2": 3.83, "r²SCAN+rVV10": 3.76, "optB88-vdW": 3.94, "RPBE": 4.25}, {"member": "Rh(100)", "rev-vdW-DF2": 2.53, "r²SCAN+rVV10": 2.53, "optB88-vdW": 2.55, "RPBE": 2.82}, {"member": "Rh(111)", "rev-vdW-DF2": 2.68, "r²SCAN+rVV10": 2.64, "optB88-vdW": 2.77, "RPBE": 3.08}, {"member": "Rh(211)", "rev-vdW-DF2": 1.83, "r²SCAN+rVV10": 1.85, "optB88-vdW": 1.81, "RPBE": 2.15}, {"member": "Ru(0001)", "rev-vdW-DF2": 1.95, "r²SCAN+rVV10": 1.96, "optB88-vdW": 2.05, "RPBE": 2.32}, {"member": "Ru(10-11)", "rev-vdW-DF2": 1.48, "r²SCAN+rVV10": 1.46, "optB88-vdW": 1.53, "RPBE": 1.85}, {"member": "Ru(10-15)", "rev-vdW-DF2": 1.14, "r²SCAN+rVV10": 1.22, "optB88-vdW": 1.14, "RPBE": 1.16}, {"member": "W(110)", "rev-vdW-DF2": 0.6, "r²SCAN+rVV10": 0.64, "optB88-vdW": 0.58, "RPBE": 0.75}, {"member": "η₂-CuAl(001)", "note": "The top moves an atom of the slab by 1.14 Å, so it doesn't simply lie on the face as that was cut.", "rev-vdW-DF2": 0.79, "r²SCAN+rVV10": 0.9, "optB88-vdW": 0.73, "RPBE": 1.17}], "agreement": {"margin": 0.05, "all methods but RPBE": {"on_each_member's_sign": {"agree": 18, "disagree": 0}, "on_each_pair's_order": {"agree": 149, "disagree": 0, "too_close_to_tell": 4}}, "all methods": {"on_each_member's_sign": {"agree": 18, "disagree": 0}, "on_each_pair's_order": {"agree": 144, "disagree": 1, "too_close_to_tell": 8}}, "r²SCAN+rVV10 against rev-vdW-DF2": {"on_each_member's_sign": {"agree": 18, "disagree": 0}, "on_each_pair's_order": {"agree": 149, "disagree": 0, "too_close_to_tell": 4}, "mean_difference": 0.00833, "mean_absolute_difference_as_percent_of_the_mean_size": 2.6, "mean_absolute_difference_in_changes_between_members_as_percent_of_their_mean_size": 5.8}, "optB88-vdW against rev-vdW-DF2": {"on_each_member's_sign": {"agree": 18, "disagree": 0}, "on_each_pair's_order": {"agree": 150, "disagree": 0, "too_close_to_tell": 3}, "mean_difference": 0.0283, "mean_absolute_difference_as_percent_of_the_mean_size": 2.5, "mean_absolute_difference_in_changes_between_members_as_percent_of_their_mean_size": 5.0}, "RPBE against rev-vdW-DF2": {"on_each_member's_sign": {"agree": 18, "disagree": 0}, "on_each_pair's_order": {"agree": 144, "disagree": 1, "too_close_to_tell": 8}, "mean_difference": 0.291, "mean_absolute_difference_as_percent_of_the_mean_size": 15.9, "mean_absolute_difference_in_changes_between_members_as_percent_of_their_mean_size": 14.6}}}]}